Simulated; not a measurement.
{"formula": "BaPd", "space_group": "Cmcm", "property": "thermal expansion", "method": {"name": "the quasi-harmonic approximation to first order (Grüneisen's relation), by finite displacements in r²SCAN", "program": "The DFT code for the forces and stresses, with our own scripts for the phonons and their sums", "known_error": "In our test of r²SCAN on 24 metals, mostly elements, the mean coefficient near 300 K was typically 10% from the measured one, and nine in ten were within 27%, while along an axis r²SCAN and PBEsol differed by up to 7 × 10⁻⁶/K in seven metals, and by 17 in a layered one."}, "notes": ["The phonons are frozen waves at 12 special wavevectors, in supercells of up to 32 atoms, with the crystal pulled and pushed by up to 0.8%.", "The modes and the stiffness are kept as at 0 K, so above 300 K a real crystal's coefficient usually rises further than these do.", "The full quasi-harmonic approximation, which lets the crystal soften as it swells, is no surer than the first order. Here the full approximation takes each frequency as a straight line in the strain. In our test on seven cubic crystals, a fifth to a third of its rise over the first-order value came from that simplification.", "The listed modes are at the volume of 0 K, and their Grüneisen parameters are for pressure from all sides. A single mode's is less sure than a group's, above all at a low frequency.", "In a metal the axes are much less sure than their mean.", "Left out are defects, melting and other changes of phase, and any anharmonicity beyond the modes' shift with strain.", "A mean coefficient is over the directions, and at one temperature unless a range is named. The bulk moduli are Reuss's bound. Those at 0 and 300 K are the static lattice's at those temperatures' volumes, so they have only the softening that comes from swelling. The modes are grouped by frequency, and their Grüneisen parameters are weighted by heat capacity. Those, the thermal pressures and any compliances are at the volume of 0 K with zero-point motion, and the mean coefficient is the thermal pressure over three times the modulus there.", "Wavevectors q are in the reciprocal axes of the conventional cell.", "The remaining notes are on the crystal's structure and ground state.", "A real form can lie above another if it is made at high pressure or temperature. DFT can also misrank two forms, as r²SCAN puts rutile above anatase, and hcp Co above bcc."], "caution": "Some of these results are doubtful; see the notes after them.", "values": {"mean_linear_expansion_at_300_K_1e-6_per_K": 17.0, "expansion_by_axis_at_300_K_1e-6_per_K": {"a": 9.2, "b": 15.2, "c": 27}, "thermal_pressure_by_axis_at_300_K_MPa_per_K": {"a": 1.5, "b": 1.6, "c": 2.0}, "compliances_at_0_K_per_TPa": {"S11": 25.4, "S22": 40.9, "S33": 33.2, "S12": -9.53, "S13": -6.83, "S23": -18.0}, "mean_linear_expansion_by_temperature_1e-6_per_K": {"100 K": 15.5, "200 K": 16.8, "300 K": 17.0, "400 K": 17.1, "500 K": 17.2, "700 K": null, "1000 K": null, "1300 K": null}, "mean_linear_expansion_from_300_to_1000_K_1e-6_per_K": null, "fully_quasi_harmonic_expansion_at_300_K_1e-6_per_K": 18.8, "electrons_part_of_expansion_1e-6_per_K": 0.1, "mean_gruneisen_parameter_at_300_K": 1.24, "mean_frequency_by_third_of_the_modes_cm-1": {"lowest": 48, "middle": 71, "highest": 100}, "gruneisen_parameter_by_third_of_the_modes": {"lowest": 1.2, "middle": 1.2, "highest": 1.3}, "part_of_mean_expansion_by_third_of_the_modes_1e-6_per_K": {"lowest": 5.5, "middle": 5.5, "highest": 5.9}, "thermal_pressure_at_300_K_MPa_per_K": 1.7, "zero_point_swelling_percent_of_volume": 0.27, "volume_at_300_K_Å3_per_atom": 31.11, "density_at_300_K_g_per_cm3": 6.51, "static_bulk_modulus_GPa": 33, "bulk_modulus_at_0_K_GPa": 32, "bulk_modulus_at_300_K_GPa": 31, "heat_capacity_at_constant_pressure_at_300_K_J_per_K_mol_atoms": 25.3, "specific_heat_at_300_K_J_per_g_K": 0.207, "electrons_part_of_heat_capacity_J_per_K_mol_atoms": 0.1, "calculated_wavevectors": [{"at": "q = (0, 1/4, 1/8)", "percent_of_zone": 6.2, "modes_as_cm-1_and_gruneisen_parameter": [[14, 1.4], [17, 1.2], [32, 1.7], [64, 0.3], [67, 1.5], [69, 1.1], [75, 1.6], [78, 1.4], [82, 1.3], [87, 1.6], [103, 1.4], [113, 1.2]]}, {"at": "q = (0, 3/4, 1/8)", "percent_of_zone": 6.2, "modes_as_cm-1_and_gruneisen_parameter": [[31, 1.5], [33, 0.4], [45, 2.5], [54, 0.7], [63, 1.2], [68, 1.9], [72, 1.4], [82, 2.0], [88, 0.8], [89, 1.7], [97, 1.0], [115, 1.1]]}, {"at": "q = (0, 1/4, 3/8)", "percent_of_zone": 6.2, "modes_as_cm-1_and_gruneisen_parameter": [[40, 1.7], [43, 0.6], [57, 1.7], [61, 1.6], [66, 1.5], [72, 0.8], [73, 0.8], [82, 0.9], [82, 1.3], [89, 1.6], [105, 1.4], [111, 1.2]]}, {"at": "q = (0, 3/4, 3/8)", "percent_of_zone": 6.2, "modes_as_cm-1_and_gruneisen_parameter": [[39, 2.0], [47, 1.1], [52, 1.6], [55, 2.0], [61, 1.5], [65, 1.1], [68, 1.0], [81, 1.5], [89, 1.2], [93, 1.8], [111, 0.9], [121, 1.0]]}, {"at": "q = (1/4, 0, 1/8)", "percent_of_zone": 6.2, "modes_as_cm-1_and_gruneisen_parameter": [[29, 0.6], [31, 0.3], [51, 1.6], [62, 1.6], [64, 1.5], [68, 1.2], [71, 0.4], [76, 1.2], [86, 1.6], [97, 1.7], [107, 1.0], [110, 1.2]]}, {"at": "q = (1/4, 1/2, 1/8)", "percent_of_zone": 12.5, "modes_as_cm-1_and_gruneisen_parameter": [[31, 1.9], [36, 0.7], [55, 1.4], [60, 1.5], [69, 0.9], [70, 1.2], [71, 0.8], [77, 1.5], [81, 2.1], [100, 1.3], [102, 1.1], [112, 1.2]]}, {"at": "q = (1/4, 1, 1/8)", "percent_of_zone": 6.2, "modes_as_cm-1_and_gruneisen_parameter": [[40, 3.2], [43, 1.1], [52, 0.5], [56, 0.6], [67, 1.7], [72, 1.2], [75, 1.2], [79, 2.2], [88, 1.1], [89, 1.5], [103, 1.0], [112, 1.1]]}, {"at": "q = (1/4, 0, 3/8)", "percent_of_zone": 6.2, "modes_as_cm-1_and_gruneisen_parameter": [[41, -0.1], [45, 0.6], [57, 1.6], [60, 0.6], [66, 0.8], [71, 1.8], [77, 1.0], [79, 1.4], [85, 1.2], [94, 1.1], [102, 1.6], [109, 1.4]]}, {"at": "q = (1/4, 1/2, 3/8)", "percent_of_zone": 12.5, "modes_as_cm-1_and_gruneisen_parameter": [[44, 0.8], [48, 0.8], [56, 1.8], [56, 1.3], [65, 1.0], [68, 1.0], [74, 0.9], [77, 1.2], [90, 1.5], [96, 1.4], [104, 1.3], [112, 1.2]]}, {"at": "q = (1/4, 1, 3/8)", "percent_of_zone": 6.2, "modes_as_cm-1_and_gruneisen_parameter": [[47, 2.5], [50, 1.4], [54, 1.5], [59, 1.0], [61, 0.6], [64, 0.6], [69, 1.1], [77, 1.3], [96, 1.6], [97, 1.8], [105, 1.0], [113, 1.1]]}, {"at": "q = (1/2, 1/4, 1/8)", "percent_of_zone": 12.5, "modes_as_cm-1_and_gruneisen_parameter": [[45, 1.5], [48, 1.6], [55, 1.3], [58, 1.3], [62, 0.6], [66, 0.8], [75, 1.9], [77, 1.3], [86, 1.6], [99, 1.4], [108, 1.2], [113, 1.0]]}, {"at": "q = (1/2, 1/4, 3/8)", "percent_of_zone": 12.5, "modes_as_cm-1_and_gruneisen_parameter": [[49, 0.5], [51, 0.2], [55, 1.2], [57, 0.5], [64, 0.7], [65, 1.8], [74, 0.9], [82, 1.2], [90, 1.3], [92, 1.5], [109, 1.4], [109, 1.6]]}]}, "structure": {"cell": {"a": 4.426, "b": 11.829, "c": 4.679}, "sites": [["Ba", "4c", 0, 0.1376, 0.25], ["Pd", "4c", 0, 0.431, 0.25]], "relaxed_in": "r²SCAN", "starting_structure": "a calculated one from the Materials Project"}, "ground_state": {"method": "r²SCAN", "program": "dft", "energy_above_hull_meV_per_atom": 9, "magnetic_order": "none"}, "notes_on_the_results": {"notes": ["As a check, a set that samples the zone more coarsely (8 special wavevectors, in supercells of up to 24 atoms) gives a mean coefficient of 17.1 × 10⁻⁶/K and a mean Grüneisen parameter of 1.24, both at 300 K. Along an axis the two sets' coefficients differ by up to 0.4 × 10⁻⁶/K. Both sets were chosen by the learned potentials PET-OMAD and PET-MAD, which give −1.2 and 11.2 × 10⁻⁶/K for the mean coefficient at 300 K, on structures that the potentials relaxed and DFT didn't.", "By 700 K its length along an axis has changed by over 1.7%, beyond which this first-order theory isn't trusted. At face value, and if the crystal stays solid, its mean coefficients in 10⁻⁶/K are 17.3 at 700 K, 17.4 at 1000 K, 17.5 at 1300 K and an average of 17.3 from 300 to 1000 K, none of which is counted as a result.", "In the coarser set of wavevectors, the Grüneisen parameters of the groups of modes differ by up to 0.02, and their mean frequencies by up to 1%.", "Modes with a negative Grüneisen parameter cancel under 1% of what the rest adds to the mean coefficient. In the coarser set that share is 0%.", "In DFT the crystal has no imaginary mode at the wavevectors that were calculated for these numbers, near the volume that zero-point motion gives it. The electrons are smeared by 0.25 eV, which can hide an instability that comes from states near the Fermi level. The crystal is stable throughout the zone in the learned potentials PET-OMAD, PET-MAD and PET-OMat, on structures that the potentials relaxed and DFT didn't.", "A separate calculation of its harmonic spectrum, by frozen waves, found no imaginary mode at its own wavevectors.", "The remaining notes are on the crystal's structure and ground state.", "The crystal lies 9 meV per atom above another structure of this formula, one from the Materials Project in space group P6_3/mmc."]}, "run_times": {"this_property": ["The learned potential PET-OMAD, relaxation, and quasi-harmonic phonons in supercells (4-atom unit cell): 58 s on 4 vCPUs (Intel Xeon).", "The learned potential PET-MAD, relaxation, and quasi-harmonic phonons in supercells (4-atom unit cell): 72 s on 4 vCPUs (Intel Xeon).", "The learned potential PET-OMat, relaxation, and quasi-harmonic phonons in supercells (4-atom unit cell): 54 s on 4 vCPUs (Intel Xeon).", "r²SCAN single point, 32 runs: from 36 s (4 atoms, 1,200 k-points) to 73 s (8 atoms, 120 k-points) on 4 vCPUs (Intel Xeon), summing to 31 min.", "r²SCAN single point, 474 runs: from 17 s (24 atoms, 40 k-points) to 2.5 min (32 atoms, 40 k-points) on 16 vCPUs, summing to 7.8 h.", "Together these used 127 vCPU-hours."]}}